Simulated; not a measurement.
{"formula": "RbHgF5", "space_group": "C2/m", "property": "lattice thermal conductivity", "of": {"temperature_K": 300}, "method": {"name": "the phonons' Boltzmann equation with three-phonon, four-phonon and isotope scattering but none by electrons, and wave-like tunnelling between branches, on forces from r²SCAN", "program": "The DFT code, phono3py 4.13 and FourPhonon 1.3, with our own scripts for the force constants", "known_error": "In our tests near 300 K, some in PBEsol, crystals that were too anharmonic for this method or had imaginary modes came out at 0.3 to 4 times the measured value."}, "notes": ["The crystal is taken as perfectly ordered, and any mixing of its elements on one kind of site, as in a solid solution, would usually lower the conductivity, and greatly if their masses differ widely.", "In r²SCAN the crystal has no gap, or one of under 0.1 eV. Heat that electrons carry, which is most of a good metal's, is left out, and so is their scattering of phonons. In our test, InAs, InSb and black phosphorus, whose calculated gaps are under 0.1 eV, came within 13% of their measured conductivities. Cu, TiC and θ-TaN came within 15% of the lattice's part in published calculations that have that scattering, but W was 4 times as high. Al was about 2 to 3.5 times as high as published even without it. TiN, HfN, TaC and NbC, which were checked for their high values, were 4 to 9 times as high as published lattice parts.", "An element's sites are numbered in the order in which the structure lists them.", "The supercells' electrons are smeared by 0.2 eV, which weakens any anomaly that comes from the Fermi surface.", "Wavevectors q are in the reciprocal axes of the conventional cell.", "The values leave out spin–orbit coupling.", "The remaining notes are on the crystal's structure and ground state.", "The ground state's two gaps alone don't show whether spin–orbit coupling has inverted the bands."], "caution": "Some of these results are doubtful; see the notes after them.", "structure": {"cell": {"a": 10.853, "b": 8.692, "c": 7.658, "beta": 135.24}, "sites": [["Rb", "4i", 0.2035, 0, 0.4053], ["Hg", "4e", 0.25, 0.25, 0], ["F", "4i", 0.159, 0, 0.9986], ["F", "8j", 0.0057, 0.2895, 0.7033], ["F", "8j", 0.2119, 0.308, 0.2024]], "relaxed_in": "r²SCAN", "starting_structure": "a calculated one from the Alexandria database"}, "values": {"conductivity_W_per_m_K": null}, "ground_state": {"method": "r²SCAN", "program": "dft", "energy_above_hull_meV_per_atom": 1, "magnetic_order": "none"}, "notes_on_the_results": {"notes": ["The conductivity isn't settled, since at 300 K the calculated widths of its phonons are on average 15.5% of their frequencies, counting none as over 100%, and we trust this perturbation theory only up to 8%. Without four-phonon scattering, whose calculated rates are unsure once they are so high, the mean width would be 5.8%. The fitted force constants give no imaginary phonon.", "The solution itself came to 0.44 W/(m K), as a mean over directions. That and the figures below may be far off, and count as no values. In our tests, crystals that were too anharmonic mostly came out at 0.4 to 0.9 times their measured conductivities, but CuI at 4 times. The force constants were fitted to the forces in 100 randomly displaced supercells, without the long-range forces of Born charges, which need a gap.", "By direction, the solution came to 0.43 W/(m K) along a, 0.42 along b and 0.46 along c, and its principal values are 0.42, 0.43 and 0.47. The lowest lies along b.", "The heat capacity is 2.03 MJ/(m³ K). In displacements as large as classical thermal motion's, the cubic forces are 22% of the harmonic ones. The strongest bonds set that figure, which says little of a loosely held atom. Over all the modes, most of which carry little heat, the phonons' widths are on average 15.5% of their frequencies, and would be 5.8% without four-phonon scattering. Four-phonon collisions make 37% of the scattering of those that carry the heat.", "Half of the heat is carried by phonons below 30 cm⁻¹, and nine tenths below 220, in a spectrum that reaches 627 and whose widest gap runs from 308 to 409. Half is carried by free paths of over 2.5 nm, in modes that hold 1.4% of the heat capacity. Half is carried by phonons that are faster than 1.2 km/s, and half by those that live longer than 1.9 ps. These medians follow whichever modes still carry the heat, so more scattering can raise them.", "By frequency, in steps of 50 cm⁻¹ from zero, the shares of the heat are 73, 9, 0, 2, 8 and 3%, with 5% above 300. By branch, counted from the lowest at each wavevector, the first 6 carry 20, 22, 26, 3, 3 and 2%, and the other 36 together 24%.", "These are the 8 modes with the largest shares of the heat on this mesh of 630 wavevectors, each with its number of equivalent wavevectors, its frequency, speed and lifetime, and their joint share: branch 3 at q = (0, 1/7, 0), ×2, 15 cm⁻¹, 2.8 km/s, 16 ps, 4.5%; branch 3 at q = (2/9, 0, −1/9), ×2, 16 cm⁻¹, 2.3 km/s, 9.2 ps, 2.4%; branch 3 at q = (2/9, 1/7, −1/9), ×4, 22 cm⁻¹, 2.5 km/s, 4.1 ps, 1.9%; branch 3 at q = (1/45, 1/7, 4/45), ×4, 22 cm⁻¹, 2.5 km/s, 3.8 ps, 1.7%; branch 2 at q = (1/45, 1/7, 4/45), ×4, 13 cm⁻¹, 1.5 km/s, 9.9 ps, 1.6%; branch 3 at q = (1/45, 0, 4/45), ×2, 16 cm⁻¹, 2.5 km/s, 5.5 ps, 1.6%; branch 1 at q = (2/9, 1/7, −1/9), ×4, 11 cm⁻¹, 1.3 km/s, 10 ps, 1.4%; branch 2 at q = (0, 1/7, 0), ×2, 8 cm⁻¹, 1.5 km/s, 15 ps, 1.2%. The modes nearest Γ also stand for the longer waves that the mesh misses, so their shares, and those of the lowest frequencies, depend on the mesh. The four-phonon rates are sampled at random, so the lifetime and share of a mode that is scattered mostly that way can be far off.", "It would be 76% higher without four-phonon scattering, the same with one isotope of each element, and the same by relaxation times, which treat every collision as resisting the flow. The rise without four-phonon scattering is more than those collisions' share suggests, partly since it rests on modes with little other scattering, which are sampled coarsely. Tunnelling between modes gives 51% of it, or 0.22 W/(m K), which is left out of the shares of the heat above. Our own correction for the longest sound waves, which phono3py's mesh samples poorly, gives 6% of the conductivity. In grains of 100 nm, whose walls scatter every phonon, it is 0.43 W/(m K), or 98% as much. That includes 0.22 W/(m K) of tunnelling, which was calculated again with the walls' scattering added to the modes' widths. Of the heat in those grains, tunnelling aside, half is carried below 31 cm⁻¹ and nine tenths below 222, and the lowest three branches carry 66%. With tunnelling, the conductivity within such a grain is 0.42 W/(m K) along a, 0.40 along b and 0.45 along c. Tunnelling isn't calculated again for the mean values without four-phonon scattering and with one isotope of each element, but is held at 0.22 W/(m K).", "By the fitted force constants, the lowest optical mode at Γ is 57 cm⁻¹, with 86% of its kinetic energy on F (46% on F2 and 35% on F3) and 14% on Rb; and the lowest mode of the waves that double the cell, at q = (1/2, 1/2, 0), is 30 cm⁻¹, with 39% of its kinetic energy on F (18% on F2 and 13% on F3), 33% on Hg and 28% on Rb. Under 40 cm⁻¹ the fit can be off by tens of cm⁻¹, and can hide a weak instability. A mode can be low because its atoms are heavy, so these shares needn't show which atom is held most loosely.", "At 300 K its phonons are strongly damped. Heat then also shifts their frequencies, which is left out, and can change the value by a third or more.", "A separate calculation of its harmonic spectrum, by frozen waves, found no imaginary mode at its own wavevectors.", "The remaining notes are on the crystal's structure and ground state.", "In r²SCAN, a gap as narrow as this crystal's is often half the real one, or less."]}, "run_times": {"this_property": ["Drawing of randomly displaced supercells: 2 s on 4 vCPUs (AMD EPYC).", "r²SCAN single point, 104 runs: from 12 s (42 atoms, 24 k-points) to 93 s (70 atoms, 24 k-points) on 16 vCPUs, summing to 54 min.", "phono3py and FourPhonon, phonon Boltzmann transport with three-phonon scattering and randomly sampled four-phonon processes, after a fit of force constants to given forces (14 atoms, 630 three-phonon q-points): 8.2 min on 16 vCPUs (Intel Xeon).", "Together these used 17 vCPU-hours."]}}